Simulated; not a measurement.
{"formula": "PtGeSe", "space_group": "Pca2_1", "property": "point defect", "of": {"defect": "Br on Se's site"}, "method": {"name": "HSE06 supercell at one k-point, with the atoms held where r²SCAN left them after a search in PBEsol, and corrected for its size", "program": "VASP 6.6.1, with our DFT code for the band gap and the permittivities, and pydefect 0.10.1 for the correction", "known_error": "Twenty donors' levels were 0.13 eV from measured ones on average, but the eight deeper than 0.1 eV were 0.3 off and the worst 1.2."}, "notes": ["Charges from +1 to −1 were calculated, in a supercell of 48 atoms whose images lie 10.5 Å apart. There, at one mean-value k-point, away from Γ, VASP relaxed eight defect structures with PBEsol, and then, with r²SCAN, the best at each charge that the defect held. A relaxation stops, often at its first step in the second functional, once it is predicted to gain under 4 meV more in the first or 8 meV in the second, and that gain is counted. One that runs out of steps may have up to 50 meV left. The size correction (after Kumagai and Oba) uses a static permittivity of 23 to 26 by axis.", "Only the nearest neighbours are listed, so longer bonds may be left out.", "A shallow level's depth isn't the hybrid's own, since the model takes its mass and permittivity from the study in r²SCAN."], "caution": "Some of these results are doubtful; see the notes after them.", "values": {"host_band_gap_eV": 0.85, "stable_charges": [1, 0], "further_charges_may_be_stable": true, "transition_levels": [{"charges": "+1/0", "above_valence_band_eV": 0.85, "below_conduction_band_eV": 0.0, "kind": "shallow donor"}]}, "structure": {"cell": {"a": 6.054, "b": 6.111, "c": 6.025}, "sites": [["Pt", "4a", -0.0095, 0.2605, 0], ["Ge", "4a", 0.1177, 0.6253, 0.1212], ["Se", "4a", 0.1166, 0.1368, 0.3886]], "relaxed_in": "r²SCAN", "starting_structure": "a measured one from the Crystallography Open Database"}, "ground_state": {"method": "r²SCAN", "program": "our DFT code", "energy_above_hull_meV_per_atom": 0, "magnetic_order": "none"}, "notes_on_the_results": {"notes": ["VASP then ran HSE06 on two of the defect's structures and on the perfect cell, with the atoms held. Those are the states that were stable in r²SCAN or might become so, and the hybrid hasn't tested any other charge. The valence-band top is the perfect cell's highest level, moved by r²SCAN's step from its k-point to the true top, and the gap of 0.9 eV is HSE06's by our DFT code. These values leave out spin–orbit coupling, which hardly changes the ground state's gap.", "As the Fermi level rises through the gap, the defect's charge goes from +1 to 0. (+1/0) is shallow: no deeper state of its electron was found, and a hydrogen-like model with a calculated band mass of 0.19 free-electron masses binds it by under 0.01 eV. No negative state was found to be stable in the gap.", "Counting from the valence-band top, the study from r²SCAN's energies, in the same gap, has (+1/0) shallow, under 0.01 eV from the conduction-band bottom by a hydrogen-like model.", "At a charge of +1, it has 3 Pt at 2.62 to 2.67 Å and 1 Ge at 2.63 Å, where Se had 1 Ge at 2.47 Å and 3 Pt at 2.58 to 2.60 Å.", "In HSE06 some of the charge is in a band at a charge of 0, so that state is left out.", "This method can miss carriers that trap themselves on low-spin Co in its oxides, so it may miss one on Pt here, and a shallow level may in truth be deep. At a charge of −1 the extra electrons spread widely from each of the search's usual starting structures that settled in PBEsol, whose conduction band lies too low. So four distorted starting structures were relaxed again at a k-point where that band lies 0.17 eV higher. None gave a settled structure with those electrons localised in the gap. A DX centre isn't ruled out.", "These further numbers aren't settled. A state at a charge of 0 isn't counted, since some of the charge is in a band. If it is counted, then by HSE06's own states, at +1 and 0, (+1/0) lies 0.28 eV inside the conduction band. The energy of so spread an electron depends on the cell. At its one k-point, the perfect crystal's lowest empty level lies 0.54 eV above the conduction-band bottom, and the electron gains up to 0.15 eV by exchange with itself.", "The remaining notes are on the crystal's structure and ground state.", "At its size, the gap in r²SCAN is typically 20 to 40% too narrow, by our tests, and can be under half the real one."]}, "run_times": {"this_property": ["Our DFT code, HSE06 single point with band energies (12 atoms, 5×5×5 k-mesh, bands at 6 k-points): 4.4 min on 16 vCPUs (AMD EPYC).", "Our DFT code, HSE06 single point (12 atoms, 5×5×5 k-mesh): 2.8 min on 16 vCPUs (AMD EPYC).", "Our DFT code, r²SCAN single point with band energies (12 atoms, 5×5×5 k-mesh, bands at 4 k-points): 18 s on 4 vCPUs (AMD EPYC).", "Our DFT code, r²SCAN DFPT Γ-point phonons, permittivity and Born charges with their ground state (12 atoms, 96 k-points, 8×8×8 k-mesh for the density and further k-points of its own for the field's response): 3.2 min on 16 vCPUs (AMD EPYC).", "pydefect, finite-size charge corrections, 8 runs: 2 to 3 s each on 4 vCPUs, summing to 18 s.", "Its runs, timed or not, include those on the perfect crystal, and the semilocal search for the defect's structures."]}}